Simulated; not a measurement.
{"formula": "Cu3Ag", "space_group": "P4/mmm", "property": "Bader charges", "method": {"name": "r²SCAN, with Bader's analysis of the density", "program": "our DFT code", "known_error": "In our tests on over 100 crystals, our DFT code's and VASP's mean charges of an element differed by 0.01 e in the median, and by about 0.3 e at most, in perchlorates, where our DFT code's match a calculation with all the electrons."}, "notes": ["Sites are numbered by element in the order of the structure's list, and are given only where an element's atoms differ by 0.05 e or more.", "A Bader charge is not an oxidation state: in a salt it's usually smaller, and in an alloy it also counts how the atoms share the space.", "Our own script averages the atoms' charges, and gives any maximum of the density on a bond between two like atoms of a non-metal or metalloid to those atoms.", "Electrons between the atoms, as in an electride, count as an atom's unless the density has a maximum there."], "caution": "The crystal's structure or ground state is in some doubt; see the notes after the results.", "structure": {"cell": {"a": 2.718, "c": 7.01}, "sites": [["Cu", "1a", 0, 0, 0], ["Cu", "2h", 0.5, 0.5, 0.2245], ["Ag", "1b", 0, 0, 0.5]], "relaxed_in": "r²SCAN", "starting_structure": "a calculated one from the Open Quantum Materials Database"}, "values": {"mean_charges_e": {"Cu": 0.03, "Ag": -0.09}, "charges_of_unlike_sites_e": {"Cu1": -0.01, "Cu2": 0.05}, "mean_basin_volumes_Å3": {"Cu": 12.0, "Ag": 15.9}}, "ground_state": {"method": "r²SCAN", "program": "our DFT code", "energy_above_hull_meV_per_atom": 80, "magnetic_order": "none"}, "notes_on_the_results": {"notes": ["The remaining notes are on the crystal's structure and ground state.", "Another structure of this formula, one from OQMD in space group P4/nmm, lies 22 meV per atom below the crystal."]}, "run_times": {"this_property": ["Our DFT code, r²SCAN single point with Bader charges (4 atoms, 4,046 k-points): 16 s on 4 vCPUs (AMD EPYC)."]}}